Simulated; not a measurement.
{"formula": "Ba11Cd6Sb12", "space_group": "C2/m", "property": "relaxed structure and formation energy", "method": {"name": "r²SCAN+rVV10", "program": "dft"}, "notes": ["A learned potential took the relaxation's first steps, and DFT finished it. No distortion of lower symmetry was looked for, except any that an order of spins or orbitals brings, so the crystal may be unstable against one.", "The values with spin–orbit coupling rest on a further run, with no atom moved. All the others leave it out.", "The hull is built from a list of measured and predicted phases of these elements, in the same method. Most of those were relaxed by a learned potential and then loosely by DFT, which in a few left the potential's cell as it was.", "A label such as Ba1 counts that element's sites, in the structure's order.", "The formation energy is relative to bcc Ba, hcp Cd and rhombohedral Sb.", "Our list of phases has no other structure of this formula, so none was compared.", "With spin–orbit coupling a gap in r²SCAN+rVV10 is usually too narrow, so it needn't be nearer the real one than the gap without."], "caution": "Some of these results are doubtful; see the notes after them.", "values": {"formation_energy_eV_per_atom": -1.043, "energy_above_hull_meV_per_atom": 0, "cohesive_energy_eV_per_atom": 3.32, "band_gap_eV": 0.45, "gap_is_direct": true, "least_direct_gap_eV": 0.45, "density_g_per_cm3": 5.78, "volume_Å3_per_atom": 36.11, "magnetic_order": "none", "formation_energy_with_spin_orbit_eV_per_atom": -1.045, "band_gap_with_spin_orbit_eV": 0.32, "least_direct_gap_with_spin_orbit_eV": 0.32, "dimensions_of_bonding": 3, "is_polar": false, "nearest_neighbours_Å": {"Cd–Sb": 2.82, "Sb–Sb": 2.82, "Ba–Sb": 3.4}, "neighbours": {"Ba1": "6 Sb (2 at 3.50 and 4 at 3.58 Å), 4 Cd at 3.89 Å and 2 Ba at 4.23 Å", "Ba2": "8 Sb at 3.51 to 4.16 Å, 4 Cd (2 at 3.60 and 2 at 3.68 Å) and 1 Ba at 4.33 Å", "Ba3": "6 Sb at 3.41 to 3.57 Å, 1 Cd at 3.50 Å and 2 Ba at 4.18 and 4.33 Å [4 more Cd at 4.13 to 4.32 Å]", "Ba4": "6 Sb at 3.45 to 3.67 Å, 2 Ba at 4.20 and 4.23 Å and 2 Cd at 4.22 Å", "Ba5 and Ba6": "6 Sb at 3.40 to 4.04 Å, 3 Cd at 3.55 to 4.13 Å and 2 Ba at 4.18 to 4.24 Å", "Cd1": "4 Sb (1 at 2.89, 2 at 2.94 and 1 at 3.25 Å) and 5 Ba (1 at 3.50, 2 at 3.55 and 2 at 3.82 Å)", "Cd2": "4 Sb (2 at 2.89, 1 at 2.93 and 1 at 3.11 Å) and 3 Ba (2 at 3.60 and 1 at 3.87 Å)", "Cd3": "4 Sb (2 at 2.82, 1 at 3.01 and 1 at 3.60 Å) and 4 Ba (2 at 3.68 and 2 at 3.89 Å)", "Sb1": "2 Cd at 2.82 Å (121° apart) and 5 Ba (4 at 3.42 to 3.63 and 1 at 4.07 Å)", "Sb2": "3 Cd (2 at 2.89 and 1 at 3.25 Å, the nearest two 116° apart) and 5 Ba (4 at 3.40 to 3.45 and 1 at 4.16 Å)", "Sb3": "1 Cd at 2.89 Å and 7 Ba at 3.56 to 3.85 Å", "Sb4 and Sb5": "2 Cd at 2.93 to 3.01 Å (114 to 116° apart) and 6 Ba at 3.49 to 4.04 Å", "Sb6": "1 Sb at 2.82 Å, 2 Cd at 3.11 and 3.60 Å and 6 Ba (2 at 3.45, 2 at 3.59 and 2 at 3.63 Å)"}, "lowest_mixture_of_other_formulas": [{"formula": "Ba2CdSb2", "space_group": "Cmc2_1", "share_of_atoms": 0.69, "formation_energy_eV_per_atom": -1.075, "structure_is_by_analogy": true}, {"formula": "Ba3Cd2Sb4", "space_group": "C2/m", "share_of_atoms": 0.31, "formation_energy_eV_per_atom": -0.964, "structure_is_from": "the Materials Project"}], "energy_above_that_mixture_meV_per_atom": -2}, "structure": {"cell": {"a": 34.201, "b": 4.913, "c": 13.239, "beta": 109.7}, "sites": [["Ba", "2a", 0, 0, 0], ["Ba", "4i", 0.0177, 0, 0.6792], ["Ba", "4i", 0.1134, 0, 0.5095], ["Ba", "4i", 0.126, 0, 0.0204], ["Ba", "4i", 0.1989, 0, 0.3466], ["Ba", "4i", 0.2806, 0, 0.134], ["Cd", "4i", 0.2182, 0, 0.6717], ["Cd", "4i", 0.4007, 0, 0.2541], ["Cd", "4i", 0.4542, 0, 0.7612], ["Sb", "4i", 0.0862, 0, 0.2361], ["Sb", "4i", 0.1468, 0, 0.7829], ["Sb", "4i", 0.2934, 0, 0.8562], ["Sb", "4i", 0.3072, 0, 0.455], ["Sb", "4i", 0.4535, 0, 0.1201], ["Sb", "4i", 0.4579, 0, 0.493]], "relaxed_in": "r²SCAN+rVV10", "before_relaxation": {"source": "a calculated one from the Materials Project", "space_group": "C2/m", "cell": {"a": 34.703, "b": 4.973, "c": 13.422, "beta": 109.77}, "sites": [["Ba", "2a", 0, 0, 0], ["Ba", "4i", 0.0179, 0, 0.6791], ["Ba", "4i", 0.1132, 0, 0.5095], ["Ba", "4i", 0.1261, 0, 0.0194], ["Ba", "4i", 0.1994, 0, 0.3466], ["Ba", "4i", 0.2806, 0, 0.1348], ["Cd", "4i", 0.2184, 0, 0.6713], ["Cd", "4i", 0.4005, 0, 0.254], ["Cd", "4i", 0.454, 0, 0.7597], ["Sb", "4i", 0.0865, 0, 0.2357], ["Sb", "4i", 0.147, 0, 0.7828], ["Sb", "4i", 0.2934, 0, 0.8568], ["Sb", "4i", 0.3073, 0, 0.4559], ["Sb", "4i", 0.4535, 0, 0.1202], ["Sb", "4i", 0.458, 0, 0.4937]]}}, "notes_on_the_results": {"notes": ["With a gap as narrow as this crystal's, r²SCAN+rVV10 can put the wrong valley lowest, as it does in Ge.", "The relaxed crystal is itself among the listed phases, one from the Materials Project, and the Materials Project or the COD lists a sample in its space group.", "No moments survive from a start with parallel spins.", "The band gap is direct, at Γ.", "Spin–orbit coupling changes the gap by at most a third, and on average narrows the direct gaps by under a third of the least one, so the bands are taken not to be inverted by it. Its band edges weren't searched for again with spin–orbit coupling, so its gap with that may be too wide.", "In r²SCAN+rVV10, a gap as narrow as this crystal's is often half the real one, or less."], "on_the_method": {"known_error": "On compounds with a large volume per atom in our tests, it missed measured formation enthalpies by 0.06 eV per atom and volumes by 1.7% on average. Its competing phases and elements may have used any of our builds. Put on one zero, their energies agreed within 0.13 meV per atom in nine of ten, but about one magnetic run in fifty ended in another state."}}, "run_times": {"relaxation_and_ground_state": ["The learned potential PET-MAD, first guess at the structure, which DFT may not use (29 atoms): 14 s on 4 vCPUs (Intel Xeon).", "r²SCAN+rVV10 single point, 3 runs (29 atoms): from 10 s (15 k-points) to 32 s (80 k-points) on 16 vCPUs (AMD EPYC), summing to 59 s.", "r²SCAN+rVV10 relaxation, 2 runs (29 atoms): 19 s (40 k-points, 2 steps) and 34 s (24 k-points, 6 steps) on 16 vCPUs (AMD EPYC).", "r²SCAN+rVV10 single point with band energies, 2 runs (29 atoms, 40 k-points): 16 s (bands at 12 k-points) and 62 s (bands at 76 k-points) on 16 vCPUs (AMD EPYC).", "r²SCAN+rVV10+SOC single point with band energies (29 atoms, 15 k-points, bands at 8 k-points): 56 s on 16 vCPUs (AMD EPYC).", "Together these used 67 vCPU-minutes."]}}